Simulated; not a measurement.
{"formula": "Pd2SbTe", "space_group": "P-6m2", "property": "optical response and colour of a metal", "method": {"name": "r²SCAN", "program": "dft", "known_error": "In our tests on 21 metals, its reflectance near 633 nm missed the measured one by 4 percentage points in the median, but by 19 to 28 in copper, TiN and AuAl₂, and in an earlier test by 38 in VN."}, "notes": ["The spectrum is that of independent particles, without local fields or spin–orbit coupling. The free electrons' damping isn't calculated, but taken as 0.1 eV. The transitions between bands are smeared by 0.1 eV, and their lifetimes, which would smooth peaks and dips, are left out.", "A reflectance is a flat surface's at normal incidence, and the colour is that of its mirror reflection in daylight. They and ε are means over polarisations. The film is free-standing and has that mean ε, and the sunlight is AM1.5G. The sphere is far smaller than the wavelength, and a value for a range is a mean over photon energy.", "The lowest plasmon is taken as the first energy at which ε₁ rises through zero with an ε₂ under 2, or under 5 if that zero is sharp. The strongest peak of energy loss can lie far higher. Over 8 eV ε₁ often grazes zero, so the plasmon can be many eV wide, and another zero could have counted. Its energy hasn't been tested against measurement."], "values": {"unscreened_plasma_energy_of_free_electrons_eV": 5.53, "least_unscreened_plasma_energy_over_polarisations_eV": 5.33, "polarisation_of_plasmon_and_onset": "none, as they are those of the mean ε", "lowest_plasmon_eV": 16.77, "interband_onset_eV": null, "reflectance_percent": {"450 nm": 62, "550 nm": 65, "633 nm": 70, "650 nm": 70}, "permittivity_at_633_nm": {"ε1": -13, "ε2": 15}, "interband_ε2": {"0.5 eV": 81, "0.75 eV": 88, "1 eV": 43, "1.25 eV": 30, "1.5 eV": 22, "2 eV": 14, "3 eV": 7.2, "5 eV": 7.9}, "plasmonic_quality_−ε1/ε2_at_633_nm": 0.87, "colour_CIELAB": {"L*": 85, "a*": 2, "b*": 4, "C*": 4}, "sunlight_absorbed_by_an_opaque_piece_percent": 29, "daylight_through_a_10_nm_film_percent": 31, "width_of_hyperbolic_range_eV": 0.0, "absorption_of_a_small_sphere_in_water_um2_per_um3": {"400 to 700 nm": 24, "700 to 1350 nm": 3.6}, "mean_interband_ε2_from_800_to_2500_nm": 52}, "structure": {"cell": {"a": 4.153, "c": 5.693}, "sites": [["Pd", "2g", 0, 0, 0.2437], ["Sb", "1c", "1/3", "2/3", 0], ["Te", "1f", "2/3", "1/3", 0.5]], "relaxed_in": "r²SCAN", "starting_structure": "a calculated one from the Materials Project"}, "ground_state": {"method": "r²SCAN", "program": "dft", "energy_above_hull_meV_per_atom": 7, "magnetic_order": "none"}, "notes_on_the_results": {"notes": ["The free electrons' plasma energy is 5.53 eV (5.6 across c and 5.3 along c). The mean ε₁ first rises through zero at 3.82 eV, but with an ε₂ of 6.4 that is too damped to count as a plasmon. The lowest zero that is sharp, or has little loss, is the plasmon at 16.77 eV.", "Up to 8 eV, the mean ε₂ of the transitions between bands has local peaks of 98 at 0.6 eV and 7.9 at 4.9 eV. It is already over 1 at 0.3 eV, the lowest energy that is looked at, so no onset is given. A clear window, in which it stays under 1 just above the plasmon, is looked for only where the plasmon lies under 5 eV.", "At 633 nm, depending on the polarisation, it reflects 67% across c and 75% along c, a contrast of 8 points.", "The absorption of a small sphere of it in water has no strong, clear peak between 0.5 and 5 eV, but rises to 61 μm² per μm³ by 5 eV. The sphere's plasmon needs ε₁ near −3.5 and a small ε₂.", "From 3.37 eV to 4.06 eV, ε₁ is negative for one polarisation and positive for another, and that is the widest of several such stretches. But to count as hyperbolic it has to be larger in size than ε₂ in both, and no such range is 0.05 eV wide. Within that stretch it comes nearest at 3.63 eV, where ε is −1.2 + 6.5i across c and 1.0 + 5.7i along c."]}, "run_times": {"this_property": ["r²SCAN single point with independent-particle optics (4 atoms, 968 k-points, 70 bands, k·p interpolation between the k-points): 58 s on 4 vCPUs (AMD EPYC)."]}}